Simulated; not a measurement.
{"formula": "FePS3", "space_group": "C2/m", "property": "each d shell's own U and V, and the gap and moments with them", "method": {"name": "linear response for U and V, starting from the crystal as relaxed in r²SCAN+rVV10", "program": "dft", "settings": {"element": "Fe"}, "run_in": "PBEsol+U+V", "as_run": ["The DFT code calculated U and V by linear response in PBEsol, in the ground state's magnetic order and with no atom moved, and repeated that until they were self-consistent."], "by_quantity": ["band gap, spin moment of Fe: PBEsol with its own U and V"], "in_general": "U, the repulsion within a d shell, and V, that with the ligands' p shells, come from their occupations' response to shifted levels, self-consistently in PBEsol, on the ground state's structure and magnetic order. A U belongs to its functional and orbitals, here the 2+ ions'. Gaps missed measured ones by 0.7 eV on average. A 3d oxide's valence top can be falsely O p, as in LiCoO₂. The DFT code calculates the states, their responses and each U and V. Our own scripts take means, gaps and orbitals' shares from its outputs, and the middle of any V that it gives only as a range.", "caveats": ["U and V are calculated, but the orbitals on which they act were chosen here partly for giving gaps nearer to some measured ones, perhaps including this crystal's."]}, "notes": ["The DFT code calculated U and V by linear response in PBEsol, in the ground state's magnetic order and with no atom moved, and repeated that until they were self-consistent."], "values": {"mean_U_by_linear_response_in_eV": 6.4, "mean_V_to_the_ligands_by_linear_response_in_eV": 0.39, "band_gap_by_PBEsol+U+V_in_eV": 2.32, "largest_moment_of_an_atom_by_PBEsol+U+V_in_μB": 3.53, "d_share_of_the_valence-band_top_by_PBEsol+U+V_in_%": 10}, "structure": {"cell": {"a": 5.864, "b": 10.304, "c": 6.692, "beta": 107.13}, "sites": [["Fe", "4g", 0, 0.1762, 0], ["P", "4i", 0.4473, 0, 0.8291], ["S", "4i", 0.2381, 0, 0.2394], ["S", "8j", 0.2467, 0.3336, 0.2481]], "relaxed_in": "r²SCAN+rVV10", "starting_structure": "a measured one from the Crystallography Open Database"}, "notes_on_the_results": {"notes": ["U: Fe 6.40 eV. V: Fe–S 0.39 eV at 2.46 to 2.55 Å.", "Raising the d levels of one Fe atom drives electrons out of its shell at 0.110 per eV with the potential held, and at 0.0654 once the other electrons have responded. U is roughly the difference of those two rates' reciprocals.", "Occupations of the natural d orbitals, out of 1: Fe, 6.23 electrons, majority 0.99 × 5 and minority 0.96, 0.14, 0.13, 0.02 × 2.", "Band gap: U and V give 2.32 eV, the same U alone gives 2.29 eV, and plain PBEsol gives none.", "Moments within atomic spheres, with U and V, with the same U alone and with neither, in turn: Fe 3.53, 3.55 and 3.25 μB.", "Within 0.3 eV of the k-mesh's band edges, the valence band is 84% S p, 10% Fe d and 3% P p, and the conduction band 30% S p, 21% Fe d, 18% P p and 32% other orbitals. Here d is counted on the 2+ ions' orbitals, and the other orbitals are all the rest, such as s bands and the other cations' empty shells.", "The electrons can settle in more than one state. A run from free atoms, at a first guess of U, ends in a state 8 meV per atom above the one that was followed."]}, "run_times": {"this_calculation": ["PBEsol+U+V self-consistent Hubbard parameters by DFPT with ground states and bands (20 atoms, 4 k-points, 6-point q-mesh, spin-polarised): 10 min on 16 vCPUs (AMD EPYC)."]}}